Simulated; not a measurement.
{"property": "core-level binding energies and their shifts (XPS)", "surface": "Ru(0001), with a quarter layer of O in hcp hollows (2×2)", "species": "InCl3 (indium trichloride), after a reaction on the surface. It is split into In (bonded to the surface's Ru) and 3 × Cl (bonded to the surface's Ru). Within the adsorbate 3 In–Cl bonds opened.", "structure_from": "r²SCAN+rVV10 in our DFT code relaxed it, after a search with a learned potential. That search was for the whole adsorbate and met this product on the way, so other products may lie lower, and the barrier to it wasn't calculated. In that functional it lies at -3.35 eV from the clean slab and the free adsorbate.", "series": ["Core levels of the products of the adsorption of the compounds MCl3 on Ru(0001), with a quarter layer of O in hcp hollows (2×2), changing the central atom M", "Core levels of the products of the adsorption of InCl3 on the metals, nitrides and oxides that meet in selective deposition, changing the surface", "Core levels of the products of the adsorption of InCl3 on Ru(0001), changing how the surface is ended"], "slab": "The slab was cut from the bulk crystal, with 4 atomic layers. The lowest 2 are held at the bulk's places. Here its cell has 64 Ru, 4 O, In and 3 Cl in all, on 1.01 nm², which makes 0.99 of the added species per nm².", "definition": "A binding energy is the energy that takes one electron out of that atom's core shell, with the other electrons relaxed and the nuclei held, as in the main line of an X-ray photoelectron spectrum (XPS). It counts from the Fermi level. For a shift from a gas, the clean face's work function is added. A shift is this line less the other, so that a positive one is a higher binding energy. Its initial-state part is the change in the depth of the shell's Kohn–Sham level without a hole, and its final-state part is the rest, which is negative where the hole is better screened. Satellites, multiplets and vibrations are left out.", "method": "Plane-wave PAW DFT in VASP 6.6.1, in r²SCAN, RPBE and PBEsol, all on that one structure, with a cutoff of 450 eV, real-space projectors, Gaussian smearing of 0.15 eV, a shifted 3×3 mesh, and the Coulomb kernel cut off across the vacuum. The PAW files are Ru, O, In_d and Cl_GW. Each energy is the difference of two self-consistent total energies, with and without the hole (ΔSCF). The hole is spherical and has no spin, and the rest of the core is frozen. The runs have no spin. The electron goes to the Fermi level. Our own classical correction, for a charge and its mirror image with the calculated dipole, takes out the repulsion of the hole's periodic images. Charges are Bader's, from critic2, and count the hole's own. They're only a rough guide to a shift, since a hole makes its atom's basin swell, and the border between two atoms of one element moves easily. So a species' gain of Bader electrons overstates what the hole draws from the slab, most of all where its atom is bonded to the surface. A bond here is a distance within about 0.4 Å of the sum of two covalent radii.", "scale": "The calculation gives only differences, so each functional is made to match one measured line of each element, which no shift depends on: In 3d5/2 at 443.9 eV from the Fermi level in indium (as given by the X-Ray Data Booklet); Cl 2p3/2 at 207.39 eV in HCl gas (as given by Beach, 1985); Ru 3d5/2 at 280 eV from the Fermi level in ruthenium (as given by the X-Ray Data Booklet).", "known_errors": "Our lab check was on faces of metals, clean and with atoms or small molecules. r²SCAN missed 19 measured shifts of the substrate's own top atoms by 0.07 eV on average, or 20% of their mean size (RPBE by 0.06 eV and PBEsol by 0.06 eV), and by 0.1 at most, and had the right sign in 15 of the 15 of 0.2 eV or more. It missed 34 binding energies by 0.20 eV on average, or 0.05% (RPBE by 0.26 eV and PBEsol by 0.27 eV), and by 0.7 at most. In a change of those from one species or surface to another it missed by 0.29 eV, or 23% of the changes' mean size. That met our own marks. It had no case like this one, with such a species on this sort of substrate, so these values' errors may be larger. The scale of In is set in a metallic crystal, and carries over to other materials less well. On such scales r²SCAN's binding energies of gases were off from measurements by -0.1 to +0.1 eV for Sn, -1.2 to -0.3 eV for Ti, -1.1 to -0.3 eV for Cr, +0.3 to +0.4 eV for Fe and +0.2 to +0.9 eV for Co (at most 0.3%), and no other element was tested. A distance between such a line and another element's has that error too, and shifts between like compounds should be surer. On the molecules by which we chose the PAW files, r²SCAN's shifts differed on average from those of all-electron PySCF, whose whole core relaxes, by 0.04 eV for In (2%; 3 molecules; 0.08 eV in the final-state part alone), 0.09 eV for Cl (3%; 7 molecules; 0.03 eV in the final-state part alone) and 0.34 eV for Ru (5%; 3 molecules; 0.07 eV in the final-state part alone). In tests on Al, Cu or Ru, a line moved by 0.02 eV on average and 0.07 at most with the holes twice as far apart, at the same coverage (6 holes, in PBEsol); by 0.01 eV on average and 0.02 at most with a finer k-mesh (6 holes, in PBEsol); by 0.04 eV on average and 0.14 at most with a cutoff of 600 eV and exact projectors (6 holes, in r²SCAN). At the top of a tall species the holes' distance moved one by 0.11 eV. No thicker slab of a metal was tested. No shift of a surface species from a free molecule was checked against measurements, and such a one also has the error of the face's vacuum level. The lines are for this coverage, and include the field of the species in the other cells. In three PBEsol tests outside metals, a quarter of the coverage moved a line by 0.14 to 0.37 eV, or 14 to 27% of the species' change to the vacuum level. A line also depends on its structure: bonds 0.02 Å shorter moved one molecule's Hf 4f by 0.22 eV.", "substrate": {"about": "Its own lines are of a hole in a supercell of 96 atoms of the bulk crystal, at the slab's calculated lattice. The scales' crystals have lattices of their own, so even a pure metal's line can differ a little from the one that sets its scale.", "binding_energy_eV": {"Ru 3d5/2": {"r²SCAN": 279.99, "RPBE": 280.0, "PBEsol": 279.99}}, "clean_face's_work_function_eV": {"r²SCAN": 5.21, "RPBE": 5.02, "PBEsol": 5.3}, "work_function_with_the_species_in_r²SCAN_eV": 5.47}, "lines": [{"line": "In 3d5/2", "atom": "In1", "which_is": "In, bonded to 3 Ru of the surface", "atoms_like_it_with_itself": 1, "bond_lengths_ang": {"surface Ru": [3.14, 3.14, 3.15]}, "height_over_the_clean_face's_outermost_heavy_atom_ang": 1.6, "binding_energy_eV": {"r²SCAN": 443.95, "RPBE": 443.94, "PBEsol": 443.92}, "shifts": [{"from": "free InCl3's In bonded to 3 Cl", "eV": {"r²SCAN": -4.14, "RPBE": -4.09, "PBEsol": -3.94}, "initial-state_part_in_r²SCAN_eV": -1.39, "final-state_part_in_r²SCAN_eV": -2.75}], "in_r²SCAN": {"bader_charge_without_and_with_the_hole_e": [0.68, 0.9], "species'_gain_of_bader_electrons_with_the_hole": 0.81, "correction_for_the_hole's_images_already_included_eV": 0.0}}, {"line": "Cl 2p3/2", "atom": "Cl2", "which_is": "Cl, bonded to Ru of the surface", "atoms_like_it_with_itself": 3, "bond_lengths_ang": {"surface Ru": [2.34]}, "height_over_the_clean_face's_outermost_heavy_atom_ang": 1.2, "binding_energy_eV": {"r²SCAN": 197.25, "RPBE": 197.37, "PBEsol": 197.42}, "shifts": [{"from": "free InCl3's Cl bonded to In", "eV": {"r²SCAN": -3.46, "RPBE": -3.44, "PBEsol": -3.24}, "initial-state_part_in_r²SCAN_eV": -0.53, "final-state_part_in_r²SCAN_eV": -2.93}], "in_r²SCAN": {"bader_charge_without_and_with_the_hole_e": [-0.51, 0.0], "species'_gain_of_bader_electrons_with_the_hole": 0.59, "correction_for_the_hole's_images_already_included_eV": -0.01}}, {"line": "Ru 3d5/2", "atom": "Ru3", "which_is": "surface Ru bonded to 9 Ru, and to Cl of the species", "atoms_like_it_with_itself": 3, "bond_lengths_ang": {"Ru": "2.58 to 2.71", "species Cl": [2.34]}, "height_over_the_clean_face's_outermost_heavy_atom_ang": -1.2, "binding_energy_eV": {"r²SCAN": 279.74, "RPBE": 279.77, "PBEsol": 279.79}, "shifts": [{"from": "the substrate's own line", "eV": {"r²SCAN": -0.25, "RPBE": -0.22, "PBEsol": -0.2}, "initial-state_part_in_r²SCAN_eV": -0.21, "final-state_part_in_r²SCAN_eV": -0.04}], "in_r²SCAN": {"bader_charge_without_and_with_the_hole_e": [0.16, -0.15], "correction_for_the_hole's_images_already_included_eV": 0.0}}, {"line": "Ru 3d5/2", "atom": "Ru4", "which_is": "surface Ru bonded to O and 9 Ru, and to In of the species", "atoms_like_it_with_itself": 3, "bond_lengths_ang": {"O": [2.0], "Ru": "2.55 to 2.86", "species In": [3.15]}, "height_over_the_clean_face's_outermost_heavy_atom_ang": -1.2, "binding_energy_eV": {"r²SCAN": 280.02, "RPBE": 280.01, "PBEsol": 280.01}, "shifts": [{"from": "the substrate's own line", "eV": {"r²SCAN": 0.03, "RPBE": 0.01, "PBEsol": 0.02}, "initial-state_part_in_r²SCAN_eV": 0.1, "final-state_part_in_r²SCAN_eV": -0.07}], "in_r²SCAN": {"bader_charge_without_and_with_the_hole_e": [0.23, -0.09], "correction_for_the_hole's_images_already_included_eV": 0.0}}], "agreement_of_the_functionals": {"shifts_whose_sign_they_agree_on": 3, "shifts_whose_sign_they_disagree_on": 0, "other_shifts_within_0.1_eV_of_zero_in_one_or_more": 1, "their_mean_span": "0.12 eV, or 6% of the shifts' mean size"}, "clean_face's_top_atoms'_binding_energies_in_r²SCAN_eV": ["Ru bonded to O and 9 Ru, 1.1 Å deep: 280.10", "Ru bonded to 9 Ru, 1.2 Å deep: 279.49", "Ru bonded to 12 Ru, 3.2 Å deep: 280.20"], "structure": {"about": "In Å, with z along the outward normal. The atoms with lines are numbered, and the rest of the species and the slab's nearest atoms follow.", "cell_ang": [[10.788, 0.0, 0.0], [-5.394, 9.343, 0.0], [0.0, 0.0, 20.0]], "atoms": ["In1 0.00 0.00 0.00", "Cl2 -2.72 -1.55 -0.46", "Ru3 2.67 -1.54 -2.80", "Ru4 -1.29 0.75 -2.77", "Cl 2.68 -1.55 -0.46", "Cl -0.02 3.13 -0.46", "O -2.72 1.57 -1.64", "Ru -2.72 -1.55 -2.80", "Ru -0.02 3.13 -2.80", "Ru -0.02 -1.47 -2.78", "Ru 1.26 0.75 -2.78", "Ru -1.35 -0.76 -4.84", "Ru -0.02 1.55 -4.84", "Ru 4.05 -0.76 -4.84", "Ru 2.68 -3.12 -4.84", "Ru 1.31 -0.76 -4.84", "Ru -2.72 1.57 -4.90", "Ru 5.37 -1.45 -2.76", "Ru 3.94 -3.93 -2.76", "Ru 4.12 0.75 -2.76", "Ru 1.41 -3.94 -2.76", "Ru -4.15 0.76 -2.76", "Ru -2.73 3.22 -2.76", "O -5.41 -3.10 -1.67", "O 2.69 1.57 -1.64", "O -0.02 -3.11 -1.64", "Ru -3.98 -3.93 -2.76", "Ru -2.71 -6.12 -2.76", "Ru -1.44 -3.94 -2.76"]}, "run_times": ["the ground state of a slab in VASP, in PBEsol and then RPBE and then r²SCAN (72 atoms): 1,605 s on 16 vCPUs (Intel Xeon).", "a core hole of a slab in VASP, in PBEsol and then RPBE and then r²SCAN, 4 runs (72 atoms): 1,104 to 2,873 s each on 16 vCPUs (AMD EPYC, Intel Xeon)."]}